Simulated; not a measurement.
{"formula": "Ac2C2I", "space_group": "C2/c", "property": "optical response and colour of a metal", "method": {"name": "r²SCAN+rVV10", "program": "dft", "known_error": "In our tests on 21 metals, its reflectance near 633 nm missed the measured one by 4 percentage points in the median, but by 19 to 28 in copper, TiN and AuAl₂, and in an earlier test by 38 in VN."}, "notes": ["The spectrum is that of independent particles, without local fields or spin–orbit coupling. The free electrons' damping isn't calculated, but taken as 0.1 eV. The transitions between bands are smeared by 0.1 eV, and their lifetimes, which would smooth peaks and dips, are left out.", "A reflectance is a flat surface's at normal incidence, and the colour is that of its mirror reflection in daylight. They and ε are means over polarisations. The film is free-standing and has that mean ε, and the sunlight is AM1.5G. The sphere is far smaller than the wavelength, and a value for a range is a mean over photon energy.", "The lowest plasmon is taken as the first energy at which ε₁ rises through zero with an ε₂ under 2, or under 5 if that zero is sharp. The strongest peak of energy loss can lie far higher. Over 8 eV ε₁ often grazes zero, so the plasmon can be many eV wide, and another zero could have counted. Its energy hasn't been tested against measurement."], "values": {"unscreened_plasma_energy_of_free_electrons_eV": 2.6, "least_unscreened_plasma_energy_over_polarisations_eV": 0.53, "polarisation_of_plasmon_and_onset": "in the direction in which the crystal conducts best", "lowest_plasmon_eV": 10.42, "interband_onset_eV": null, "reflectance_percent": {"450 nm": 36, "550 nm": 42, "633 nm": 44, "650 nm": 45}, "permittivity_at_633_nm": {"ε1": 4.9, "ε2": 8.9}, "interband_ε2": {"0.5 eV": 5.0, "0.75 eV": 3.1, "1 eV": 4.8, "1.25 eV": 12, "1.5 eV": 11, "2 eV": 8.9, "3 eV": 4.9, "5 eV": 2.8}, "colour_CIELAB": {"L*": 71, "a*": -3, "b*": 6, "C*": 6}, "sunlight_absorbed_by_an_opaque_piece_percent": 57, "daylight_through_a_10_nm_film_percent": 39, "width_of_hyperbolic_range_eV": 0.6, "absorption_of_a_small_sphere_in_water_um2_per_um3": {"400 to 700 nm": 28, "700 to 1350 nm": 6.2}, "mean_interband_ε2_from_800_to_2500_nm": 7.2}, "structure": {"cell": {"a": 16.557, "b": 4.471, "c": 7.126, "beta": 99.49}, "sites": [["Ac", "8f", 0.1575, 0.1981, 0.1536], ["C", "8f", 0.2266, 0.3631, 0.5261], ["I", "4e", 0, 0.7032, 0.25]], "relaxed_in": "r²SCAN+rVV10", "starting_structure": "a calculated one from the Open Quantum Materials Database"}, "ground_state": {"method": "r²SCAN+rVV10", "program": "dft", "energy_above_hull_meV_per_atom": 0, "magnetic_order": "none"}, "notes_on_the_results": {"notes": ["The free electrons' plasma energy is 2.60 eV (4.0 along b, 2.0 along c and 0.5 perpendicular to the bc plane). The plasmon is given for light polarised in the direction in which the crystal conducts best. That polarisation's ε₁ first rises through zero at 1.01 eV, but with an ε₂ of 9.6 that is too damped to count as a plasmon. The lowest zero that is sharp, or has little loss, is the plasmon at 10.42 eV.", "Up to 8 eV, the mean ε₂ of the transitions between bands has local peaks of 13 at 1.4 eV, 12 at 2.4 eV and 8.2 at 7.2 eV. For light polarised in the direction in which the crystal conducts best, the ε₂ of the transitions between bands is already over 1 at 0.3 eV, the lowest energy that is looked at, so no onset is given. A clear window, in which it stays under 1 just above the plasmon, is looked for only where the plasmon lies under 5 eV.", "At 633 nm, by axis, ε is −2.7 + 5.5i along b, 0.93 + 12i along c and 17 + 9.0i perpendicular to the bc plane. Depending on the polarisation, the reflectance runs from 40 to 46%, a contrast of 6 points.", "Between 0.5 and 5 eV, a small sphere of it in water absorbs with its most prominent peak at 2.96 eV, where its cross-section for each volume is 40 μm² per μm³ and ε is −0.91 + 3.7i for the polarisation that absorbs most. The sphere's plasmon needs ε₁ near −3.5 and a small ε₂.", "From 0.3 eV, the lowest energy that is looked at, to 0.90 eV the crystal is hyperbolic: ε₁ is negative for one polarisation and positive for another, and in both larger in size than ε₂. The loss matters least at 0.60 eV, where ε is −42 + 12i along b and 11 + 0.56i perpendicular to the bc plane. Its upper end is set by the negative ε₁, and just beyond it ε is −6.3 + 6.5i along b."]}, "run_times": {"this_property": ["r²SCAN+rVV10 single point with independent-particle optics (10 atoms, 240 k-points, 120 empty bands, k·p interpolation between the k-points): 1.7 h on 16 vCPUs (Intel Xeon)."]}}